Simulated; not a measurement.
{"formula": "NaTlCl3", "space_group": "R3", "property": "refractive index and optical absorption", "method": {"name": "r²SCAN+rVV10 by independent particles, moved to HSE06's gap, without excitons, local fields, phonons or spin–orbit coupling", "program": "dft", "known_error": "In our tests on 54 crystals with direct gaps over 1.2 eV, it missed the refractive index measured below the gap by 3% on average, while Abbe numbers were about a quarter too high, and absorption near the edge was often only half the measured."}, "notes": ["If p, d or f levels of Tl form a band edge, spin–orbit coupling mixes them, which can brighten a weak or forbidden transition, though not one that parity forbids.", "The onsets share the error of HSE06's gap. In our tests on 150 semiconductors to which it gave 1 to 4 eV, HSE06 missed the measured gap by 0.3 eV on average, and was up to about 1 eV too narrow in ionic ones.", "Coordinates of k are in the reciprocal axes of the conventional cell.", "The remaining notes are on the crystal's structure and ground state.", "The gap of a halide in r²SCAN+rVV10 is typically 25 to 35% too narrow, by our tests."], "values": {"refractive_index_at_long_wavelengths": 1.87, "electronic_permittivity": 3.51, "refractive_index_at_589_nm": 1.97, "refractive_index_at_589_nm_by_polarisation": {"across c": 1.96, "along c": 1.97}, "birefringence_at_long_wavelengths": 0.003, "birefringence_at_589_nm": 0.007, "abbe_number": 8.4, "onset_of_direct_absorption_at_1_per_μm_eV": 2.89, "onset_above_band_gap_eV": 0.1, "onset_of_direct_absorption_at_10_per_μm_eV": 2.93, "direct_absorption_at_589_nm_per_μm": 0, "efficiency_of_an_ideal_solar_cell_0.5_μm_thick_by_direct_absorption_percent": 4.1}, "structure": {"cell": {"a": 7.017, "c": 19.21}, "sites": [["Na", "3a", 0, 0, 0], ["Na", "3a", 0, 0, 0.4816], ["Tl", "3a", 0, 0, 0.1981], ["Tl", "3a", 0, 0, 0.6743], ["Cl", "9b", 0.0058, 0.3176, 0.7458], ["Cl", "9b", 0.0193, 0.6049, 0.2533]], "relaxed_in": "r²SCAN+rVV10", "starting_structure": "a calculated one from the Alexandria database"}, "ground_state": {"method": "r²SCAN+rVV10", "program": "dft", "energy_above_hull_meV_per_atom": 27, "magnetic_order": "none"}, "notes_on_the_results": {"notes": ["Every transition is moved up by 0.67 eV, which makes the least direct gap 2.89 eV, as in HSE06. The band gap in HSE06 is 2.79 eV, and without phonons nothing is absorbed between the two.", "The transition across r²SCAN+rVV10's least direct gap, at the zone-boundary point k = (0, 0, 1.5), is weak: its Kane energy 2|p|²/m is 0.52 eV, as a mean over polarisations (0.00 across c and 1.6 along c). The first transition at that point whose mean Kane energy is 1 eV or more lies 2.69 eV higher. But absorption is strong just above that gap, so the transition across the least direct gap doesn't describe the edge.", "The polarisations' onsets lie close together: their spread, from where one reaches 1 per μm to where all do, is 0.02 eV.", "Up to 10 eV, the mean ε₂, smoothed by 0.1 eV, has 5 peaks, of which the lowest in energy and the most prominent are 2.3 at 3.0 eV, 2.0 at 4.2 eV, 5.8 at 5.9 eV and 3.5 at 7.0 eV.", "Sunlight (AM1.5G) offers 3.2 mA/cm² above the band gap of 2.79 eV, of which a film 500 nm thick on a mirror, with no reflection at its front, absorbs 1.8 by direct transitions. With only the radiative loss of a perfect absorber with that gap, a film's efficiency would be 4.1%."]}, "run_times": {"this_property": ["HSE06 single point with band energies (10 atoms, 50 k-points, bands at 3 k-points): 47 s on 16 vCPUs (Intel Xeon).", "r²SCAN+rVV10 single point with independent-particle optics (10 atoms, 4×4×4 k-mesh, 93 bands, k·p interpolation between the k-points): 66 s on 4 vCPUs (Intel Xeon).", "r²SCAN+rVV10 single point with independent-particle optics (10 atoms, 4×4×4 k-mesh, 1 k-point for the optics, 19 empty bands): 64 s on 4 vCPUs (Intel Xeon).", "Together these used 21 vCPU-minutes."]}}